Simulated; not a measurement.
{"series": "Single impacts of Ar at 75 eV on bare TiN(100), along the normal", "what_changes": "the aim", "about": "These values are gathered from the members' own records, and the series may have further members that aren't given here. A pair of members is compared in the methods that have both. The methods disagree on it if two put it in opposite orders, each by more than any stated margin, and it's otherwise too close to tell if one is within that margin. Signs are counted likewise. A percentage is null where the mean size is within the margin. Agreement between methods doesn't show that they're right.", "quantities": [{"quantity": "the share of its energy that the projectile takes away, in %", "methods_and_checks": ["Each value is from one trajectory of a neutral atom into a slab at rest, by Born–Oppenheimer dynamics in VASP in the functional that is named. It hasn't been checked against measurements. The periodic cells are small, which can change what leaves and the damage. Such cells were tested against much larger ones with Ar, on a learned potential. Where either cell lost an atom off its top, both lost as many in about 70%. The counts of broken bonds differed by 28% of their mean. Bonds are judged by distance."], "members": [{"member": "a point 0.1 Å from the highest Ti atom", "note": "In r²SCAN: The Ar is reflected, and keeps 4.83 eV (6.4% of its energy). Nothing else leaves within 512 fs. The impact reaches the slab's back, so the slab wasn't relaxed. Its own record lists a doubt.", "r²SCAN": 6.4}, {"member": "a point 0.1 Å from the highest atom, which is N", "note": "In r²SCAN: The Ar is reflected, and keeps 3.24 eV (4.3% of its energy). Nothing else leaves within 684 fs. Once relaxed, atoms of the slab that have moved by over 1 Å: 2 Ti and 1 N (the deepest began 4.3 Å beneath the host's top), of which 2 took a like atom's place. The furthest move is 2.98 Å. Bonds between its remaining atoms that are broken: 10 Ti–N. New ones: 7 Ti–N and 1 N–N (1.45 to 2.17 Å).", "r²SCAN": 4.3}, {"member": "a point 0.1 Å from the middle of the widest gap between the top atoms", "note": "In r²SCAN: The Ar is reflected, and keeps 1.90 eV (2.5% of its energy). Nothing else leaves within 702 fs. No bond is left broken or new. Its own record lists a doubt.", "r²SCAN": 2.5}, {"member": "point 1 of an evenly scattered sequence", "note": "In r²SCAN: The Ar is reflected, and keeps 5.90 eV (7.9% of its energy). Nothing else leaves within 702 fs. Once relaxed, atoms of the slab that have moved by over 1 Å: 2 N (the deepest began level with the host's top), of which 2 took a like atom's place. The furthest move is 2.99 Å. Bonds between its remaining atoms that are broken: 6 Ti–N. New ones: 6 Ti–N (2.11 to 2.18 Å). That is only a rearrangement, within 0.2 eV of the untouched slab's energy. Its own record lists a doubt.", "r²SCAN": 7.9}]}, {"quantity": "the projectile's greatest depth beneath the host's highest atom, in Å", "methods_and_checks": ["Each value is from one trajectory of a neutral atom into a slab at rest, by Born–Oppenheimer dynamics in VASP in the functional that is named. It hasn't been checked against measurements."], "members": [{"member": "a point 0.1 Å from the highest Ti atom", "note": "Its own record lists a doubt.", "r²SCAN": -0.77}, {"member": "a point 0.1 Å from the highest atom, which is N", "r²SCAN": 1.39}, {"member": "a point 0.1 Å from the middle of the widest gap between the top atoms", "note": "Its own record lists a doubt.", "r²SCAN": 2.93}, {"member": "point 1 of an evenly scattered sequence", "note": "Its own record lists a doubt.", "r²SCAN": 1.29}]}, {"quantity": "the greatest kinetic energy of any of the slab's atoms, in eV", "methods_and_checks": ["Each value is from one trajectory of a neutral atom into a slab at rest, by Born–Oppenheimer dynamics in VASP in the functional that is named. It hasn't been checked against measurements."], "members": [{"member": "a point 0.1 Å from the highest Ti atom", "note": "Its own record lists a doubt.", "r²SCAN": 50.85}, {"member": "a point 0.1 Å from the highest atom, which is N", "r²SCAN": 29.05}, {"member": "a point 0.1 Å from the middle of the widest gap between the top atoms", "note": "Its own record lists a doubt.", "r²SCAN": 8.58}, {"member": "point 1 of an evenly scattered sequence", "note": "Its own record lists a doubt.", "r²SCAN": 17.15}]}, {"quantity": "the potential energy at the step with the greatest force on the projectile, in eV", "methods_and_checks": ["Single points in VASP on structures from one r²SCAN trajectory for each member, counted from the slab at rest and the projectile far away. All the methods share those structures, and what an impact leaves is partly chance, so their agreement doesn't make a jump between members a trend. No such energy has been checked against a measurement."], "members": [{"member": "a point 0.1 Å from the highest Ti atom", "note": "Its own record lists a doubt.", "r²SCAN": 44.57, "r²SCAN+rVV10": 44.37, "PBEsol": 43.06, "RPBE": 44.97}, {"member": "a point 0.1 Å from the highest atom, which is N", "r²SCAN": 25.73, "r²SCAN+rVV10": 25.51, "PBEsol": 24.47, "RPBE": 26.35}, {"member": "a point 0.1 Å from the middle of the widest gap between the top atoms", "note": "Its own record lists a doubt.", "r²SCAN": 34.07, "r²SCAN+rVV10": 33.83, "PBEsol": 31.94, "RPBE": 35.24}, {"member": "point 1 of an evenly scattered sequence", "note": "Its own record lists a doubt.", "r²SCAN": 29.5, "r²SCAN+rVV10": 29.29, "PBEsol": 28.0, "RPBE": 30.08}], "agreement": {"margin": 0.2, "all methods": {"on_each_member's_sign": {"agree": 4, "disagree": 0}, "on_each_pair's_order": {"agree": 6, "disagree": 0}}, "r²SCAN+rVV10 against r²SCAN": {"on_each_member's_sign": {"agree": 4, "disagree": 0}, "on_each_pair's_order": {"agree": 6, "disagree": 0}, "mean_difference": -0.218, "mean_absolute_difference_as_percent_of_the_mean_size": 0.6, "mean_absolute_difference_in_changes_between_members_as_percent_of_their_mean_size": 0.2}, "PBEsol against r²SCAN": {"on_each_member's_sign": {"agree": 4, "disagree": 0}, "on_each_pair's_order": {"agree": 6, "disagree": 0}, "mean_difference": -1.6, "mean_absolute_difference_as_percent_of_the_mean_size": 4.8, "mean_absolute_difference_in_changes_between_members_as_percent_of_their_mean_size": 4.3}, "RPBE against r²SCAN": {"on_each_member's_sign": {"agree": 4, "disagree": 0}, "on_each_pair's_order": {"agree": 6, "disagree": 0}, "mean_difference": 0.692, "mean_absolute_difference_as_percent_of_the_mean_size": 2.1, "mean_absolute_difference_in_changes_between_members_as_percent_of_their_mean_size": 3.8}}}, {"quantity": "the lasting energy of the relaxed slab and of all that left it, in eV", "methods_and_checks": ["Single points in VASP on structures from one r²SCAN trajectory for each member, counted from the slab at rest and the projectile far away. All the methods share those structures, and what an impact leaves is partly chance, so their agreement doesn't make a jump between members a trend. No such energy has been checked against a measurement. The periodic cells are small, which can change what leaves and the damage. Such cells were tested against much larger ones with Ar, on a learned potential. Where either cell lost an atom off its top, both lost as many in about 70%. The counts of broken bonds differed by 28% of their mean. Bonds are judged by distance."], "members": [{"member": "a point 0.1 Å from the highest Ti atom", "note": "The impact reaches the slab's back, so the slab wasn't relaxed. Its own record lists a doubt."}, {"member": "a point 0.1 Å from the highest atom, which is N", "note": "One k-point couples the damage to its periodic images, so each method's value includes +0.15 eV, by which a shifted 2×2 mesh changes r²SCAN's on the same structures.", "r²SCAN": 3.78, "r²SCAN+rVV10": 3.83, "PBEsol": 3.41, "RPBE": 3.34}, {"member": "a point 0.1 Å from the middle of the widest gap between the top atoms", "note": "No bond is left broken or new. Its own record lists a doubt."}, {"member": "point 1 of an evenly scattered sequence", "note": "One k-point couples the damage to its periodic images, so each method's value includes +0.01 eV, by which a shifted 2×2 mesh changes r²SCAN's on the same structures. Its own record lists a doubt.", "r²SCAN": 0.01, "r²SCAN+rVV10": 0.01, "PBEsol": 0.0, "RPBE": 0.03}], "agreement": {"margin": 0.3, "all methods": {"on_each_member's_sign": {"agree": 1, "disagree": 0, "too_close_to_tell": 1}, "on_each_pair's_order": {"agree": 1, "disagree": 0}}, "r²SCAN+rVV10 against r²SCAN": {"on_each_member's_sign": {"agree": 1, "disagree": 0, "too_close_to_tell": 1}, "on_each_pair's_order": {"agree": 1, "disagree": 0}, "mean_difference": 0.025, "mean_absolute_difference_as_percent_of_the_mean_size": 1.3, "mean_absolute_difference_in_changes_between_members_as_percent_of_their_mean_size": 1.3}, "PBEsol against r²SCAN": {"on_each_member's_sign": {"agree": 1, "disagree": 0, "too_close_to_tell": 1}, "on_each_pair's_order": {"agree": 1, "disagree": 0}, "mean_difference": -0.19, "mean_absolute_difference_as_percent_of_the_mean_size": 10.0, "mean_absolute_difference_in_changes_between_members_as_percent_of_their_mean_size": 9.5}, "RPBE against r²SCAN": {"on_each_member's_sign": {"agree": 1, "disagree": 0, "too_close_to_tell": 1}, "on_each_pair's_order": {"agree": 1, "disagree": 0}, "mean_difference": -0.21, "mean_absolute_difference_as_percent_of_the_mean_size": 12.1, "mean_absolute_difference_in_changes_between_members_as_percent_of_their_mean_size": 12.2}}}]}